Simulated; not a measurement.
{"subject": "a clean grain boundary", "material": "Ru (hcp)", "boundary": "(42-63) twin boundary", "method": "Plane-wave PAW DFT in our DFT code, at 0 K, without vibrations or spin–orbit coupling. The cell is a periodic bicrystal of 118 atoms, with two equivalent boundaries about 13 Å apart. r²SCAN relaxed its atoms (to 0.01 eV/Å, from a shaken start in place of the program's test for saddles) and its third vector, with the other two held at r²SCAN's bulk lattice. The boundary's energy is the bicrystal's excess over the perfect crystal, on the same k-points in the plane. The work of separation is the energy to part one boundary into two faces in the same repeat, so it has no plastic work and no larger reconstruction. The faces are as the cut leaves them, and may keep part of the boundary. r²SCAN relaxed the faces on a coarser mesh, and their energy is on the bicrystal's. The values in PBEsol and RPBE are single points on r²SCAN's structures, scaled evenly to each method's own bulk volume. The bicrystal's mesh has 54 k-points, a Gaussian smearing of 0.15 eV is extrapolated to none, and the smooth cutoff's middle is 450 eV in r²SCAN, 450 eV in PBEsol and 450 eV in RPBE. The search for lower electronic states was on for these energies.", "search": "Potentials only proposed the structures. 3,507 trials, many with annealing, varied the grains' slide and the boundary's number of atoms, in repeats of up to 2 coincidence cells. Most ran on the learned potential NEP89, and the learned potential PET-MAD ranked the best. The first two searches, which were independent, did not end on the same energy. r²SCAN relaxed 4 candidates, and this is the lowest that ended soundly, or the simplest within 0.003 J/m² plus 0.7% of it. The cut is the weakest that the potential found among 112 flat and wavy ones, with the two weakest compared in r²SCAN.", "lab_check": "This sort missed its lab check, of clean boundaries in metals. The median of three of our higher-energy boundaries stood for a polycrystal. The energies were measured hot, and ours are at 0 K. Works of separation are unchecked.", "our_tests": "These are of samples from all our crystals. Of 62 boundaries searched again, about three times as long and from other seeds, 4 fell by 3 to 5% in energy and no other by over 1%. In 30, grains 1.7 times as thick changed the energy by 1.3% on average (at most 6.5%), and the excess volume by 0.03 Å (10% of its mean). Relaxing 13 again, with no symmetry and the program's own tolerances and test for saddles, left 12 within 0.5%, while one grain of the other transformed. On six, VASP's r²SCAN was within 3% of our DFT code's in the work of separation, and in the energy within 4%, or 0.003 J/m² for a twin of 0.02.", "geometry": {"relation": "The upper grain is the lower one turned by 180° about the boundary's normal.", "disorientation_deg": 41, "lower_grain's_directions": {"x": "[4-510]", "y": "[6 3 -9 -28]"}, "r²SCAN_lattice_constants_A": [2.704, 2.704, 4.262], "in_series": ["twins by 180° about the boundary's normal"]}, "boundary_energy_J_m2": {"r²SCAN": 2.094, "PBEsol": 2.238, "RPBE": 1.913}, "work_of_separation_J_m2": {"r²SCAN": 5.01, "PBEsol": 5.38, "RPBE": 4.18}, "agreement": "The methods agree on the sign of the boundary's energy, and span 16% of r²SCAN's value. The methods agree on the sign of the work of separation, and span 24% of r²SCAN's value.", "r²SCAN_form": {"about": "A bond joins atoms within 3.24 Å. An atom is disturbed if its nearest shells, of twelve or more atoms, lie, as a root mean square, over a tenth of the shortest bond from their places in either grain. A hole's radius is the distance from its middle to the nearest nucleus. Counts are for one boundary.", "excess_volume_A3_per_A2": 0.3, "repeat_in_coincidence_cells": 1, "repeat's_area_A2": 63.9, "the_boundary's_plane_is": "no mirror or glide plane", "disturbed_atoms_per_nm2": 34.4, "net_bonds_missing_per_nm2": 15.7, "bonds_cut_in_separation_per_nm2": 48.5, "shortest_distances_A": {"bicrystal": {"Ru–Ru": 2.33}, "bulk": {"Ru–Ru": 2.64}}, "roomiest_hole's_radius_A": {"bicrystal": 2.19, "bulk": 1.89}}, "r²SCAN_sites": {"about": "The 12 most disturbed of the boundary's unlike sites, and then the bulk's.", "columns": ["element", "height_over_the_boundary_A", "in_each_repeat", "bonds", "shortest_bond_A", "mean_bond_A", "voronoi_volume_A3", "bader_charge_e"], "rows": [["Ru", 0.04, 1, 11, 2.38, 2.7, 14.0, -0.01], ["Ru", 1.19, 1, 10, 2.33, 2.69, 14.7, -0.01], ["Ru", 0.13, 1, 11, 2.45, 2.69, 13.9, -0.01], ["Ru", -0.4, 1, 12, 2.52, 2.78, 14.9, -0.01], ["Ru", -0.3, 1, 11, 2.45, 2.66, 13.8, -0.03], ["Ru", -0.95, 1, 10, 2.33, 2.6, 13.5, -0.03], ["Ru", 0.59, 1, 10, 2.46, 2.68, 14.7, -0.01], ["Ru", 0.85, 1, 11, 2.51, 2.67, 14.0, 0.0], ["Ru", 1.02, 1, 12, 2.55, 2.76, 15.0, -0.02], ["Ru", -0.83, 1, 12, 2.64, 2.82, 16.2, -0.01], ["Ru", -1.1, 1, 12, 2.56, 2.73, 14.2, 0.0], ["Ru", -1.29, 1, 11, 2.57, 2.74, 15.4, 0.03], ["Ru", "bulk", null, 12, 2.64, 2.67, 13.5, 0.0]]}, "r²SCAN_other_forms": [{"repeat_in_coincidence_cells": 1, "boundary_energy_J_m2": 2.127, "excess_volume_A3_per_A2": 0.34}, {"repeat_in_coincidence_cells": 2, "boundary_energy_J_m2": 2.197, "excess_volume_A3_per_A2": 0.32}], "r²SCAN_structure": {"about": "The relaxed bicrystal, in Cartesian Å. One boundary lies at z = 12.77, and the other at about 0.", "cell": [[7.154, 0.0, 0.0], [-0.511, 8.929, 0.0], [0.0, 0.0, 25.536]], "atoms": ["Ru 1.90 2.36 0.04", "Ru 4.44 7.05 0.13", "Ru 6.68 2.68 0.59", "Ru 3.43 0.32 0.85", "Ru 5.57 4.93 1.02", "Ru 1.24 7.11 1.19", "Ru 3.96 2.88 1.51", "Ru 0.82 0.62 1.61", "Ru 6.02 7.40 1.97", "Ru 2.95 5.26 2.09", "Ru 5.46 0.88 2.33", "Ru 1.43 3.10 2.42", "Ru 3.43 7.69 2.81", "Ru 0.36 5.46 2.91", "Ru 6.03 3.34 3.16", "Ru 2.93 1.14 3.27", "Ru 4.97 5.73 3.66", "Ru 0.91 7.96 3.69", "Ru 3.46 3.62 4.07", "Ru 0.39 1.40 4.12", "Ru 5.50 8.21 4.44", "Ru 2.42 5.99 4.59", "Ru 5.00 1.67 4.94", "Ru 0.90 3.87 4.94", "Ru 2.95 8.49 5.32", "Ru -0.12 6.26 5.41", "Ru 5.50 4.13 5.72", "Ru 2.42 1.93 5.84", "Ru 0.37 8.74 6.20", "Ru 4.48 6.53 6.21", "Ru 2.95 4.40 6.60", "Ru 7.02 2.20 6.69", "Ru 5.51 0.07 6.98", "Ru 1.91 6.79 7.10", "Ru 4.49 2.44 7.47", "Ru 0.37 4.67 7.48", "Ru 2.95 0.35 7.86", "Ru 6.50 7.07 7.98", "Ru 5.01 4.90 8.22", "Ru 1.91 2.72 8.38", "Ru 3.96 7.31 8.69", "Ru 0.39 0.61 8.75", "Ru 2.42 5.20 9.14", "Ru 6.53 3.00 9.30", "Ru 5.02 0.83 9.49", "Ru 1.41 7.58 9.65", "Ru 3.97 3.25 9.95", "Ru -0.08 5.46 10.03", "Ru 2.39 1.12 10.40", "Ru 6.00 7.85 10.59", "Ru 4.50 5.67 10.61", "Ru 1.44 3.51 10.98", "Ru 3.46 8.10 11.17", "Ru -0.05 1.43 11.48", "Ru 1.88 6.01 11.67", "Ru 4.50 1.69 11.82", "Ru 6.09 3.84 11.94", "Ru 0.85 8.40 12.37", "Ru 3.53 4.18 12.46", "Ru 4.74 6.57 12.80", "Ru 2.20 1.88 12.90", "Ru -0.03 6.25 13.35", "Ru 3.22 8.61 13.61", "Ru 1.08 4.00 13.79", "Ru 5.41 1.82 13.96", "Ru 2.69 6.05 14.28", "Ru 5.82 8.31 14.38", "Ru 0.62 1.53 14.74", "Ru 3.69 3.67 14.86", "Ru 1.18 8.04 15.10", "Ru 5.21 5.83 15.19", "Ru 3.21 1.24 15.58", "Ru 6.28 3.47 15.68", "Ru 0.61 5.59 15.93", "Ru 3.71 7.79 16.04", "Ru 1.68 3.20 16.43", "Ru 5.74 0.97 16.46", "Ru 3.18 5.31 16.84", "Ru 6.26 7.52 16.89", "Ru 1.14 0.72 17.20", "Ru 4.23 2.93 17.36", "Ru 1.64 7.26 17.71", "Ru 5.75 5.06 17.71", "Ru 3.70 0.44 18.09", "Ru 6.76 2.67 18.17", "Ru 1.14 4.80 18.49", "Ru 4.22 6.99 18.60", "Ru 6.27 0.18 18.97", "Ru 2.16 2.40 18.98", "Ru 3.69 4.53 19.37", "Ru -0.38 6.73 19.46", "Ru 1.14 8.86 19.74", "Ru 4.73 2.13 19.87", "Ru 2.16 6.49 20.24", "Ru 6.27 4.26 20.25", "Ru 3.69 8.58 20.63", "Ru 0.14 1.86 20.74", "Ru 1.63 4.03 20.98", "Ru 4.73 6.21 21.15", "Ru 2.68 1.62 21.46", "Ru 6.26 8.32 21.52", "Ru 4.22 3.73 21.91", "Ru 0.11 5.92 22.07", "Ru 1.62 8.10 22.26", "Ru 5.24 1.35 22.42", "Ru 2.68 5.68 22.72", "Ru 6.73 3.46 22.80", "Ru 4.26 7.80 23.17", "Ru 0.64 1.08 23.36", "Ru 2.14 3.26 23.38", "Ru 5.21 5.42 23.75", "Ru 3.18 0.83 23.94", "Ru 6.69 7.50 24.24", "Ru 4.77 2.92 24.44", "Ru 2.14 7.24 24.59", "Ru 0.55 5.09 24.71", "Ru 5.80 0.53 25.14", "Ru 3.12 4.75 25.23"]}, "notes_on_the_results": {"doubts": ["In r²SCAN the cleaved cell is spin-polarised."]}, "run_times": ["search for the boundary's low forms, on the learned potential NEP89 (in LAMMPS) and the learned potential PET-MAD, 4 runs: 516 to 1,222 s each on 16 vCPUs (AMD EPYC, Intel Xeon).", "r²SCAN relaxation of the bulk, in our DFT code (2 atoms): 21 s on 16 vCPUs (AMD EPYC).", "r²SCAN relaxation of one form of the boundary, with single points of it and of the perfect crystal, in our DFT code, 3 runs (112 to 120 atoms): 776 to 1,163 s each on 16 vCPUs (AMD EPYC).", "r²SCAN relaxation of one form of the boundary, with single points of it and of the perfect crystal, in our DFT code (228 atoms): 1,326 s on 32 vCPUs (AMD EPYC).", "r²SCAN single points of the bicrystal and the perfect crystal, in our DFT code, 3 runs (112 to 228 atoms): 1,126 to 2,775 s each on 32 vCPUs (AMD EPYC).", "search for the weakest cut, on the learned potential PET-MAD (118 atoms): 96 s on 16 vCPUs (AMD EPYC).", "r²SCAN relaxation and single point of the cleaved cell, in our DFT code, 2 runs (118 atoms): 10,185 to 12,481 s each on 32 vCPUs (AMD EPYC, Intel Xeon).", "PBEsol relaxation of the bulk, in our DFT code (2 atoms): 17 s on 16 vCPUs (AMD EPYC).", "PBEsol single points of the bicrystal and the perfect crystal, in our DFT code, in which at least one calculation stopped for want of memory: 869 s on 16 vCPUs (AMD EPYC).", "PBEsol single points of the bicrystal and the perfect crystal, in our DFT code (118 atoms): 785 s on 32 vCPUs (AMD EPYC).", "PBEsol single point of the cleaved cell, in our DFT code (118 atoms): 415 s on 32 vCPUs (AMD EPYC).", "RPBE relaxation of the bulk, in our DFT code (2 atoms): 17 s on 16 vCPUs (AMD EPYC).", "RPBE single points of the bicrystal and the perfect crystal, in our DFT code, in which at least one calculation stopped for want of memory: 723 s on 16 vCPUs (AMD EPYC).", "RPBE single points of the bicrystal and the perfect crystal, in our DFT code (118 atoms): 778 s on 32 vCPUs (AMD EPYC).", "RPBE single point of the cleaved cell, in our DFT code (118 atoms): 1,263 s on 32 vCPUs (AMD EPYC).", "r²SCAN single points of the bicrystal and the perfect crystal, in our DFT code, in which at least one calculation stopped for want of memory: 1,721 s on 32 vCPUs (AMD EPYC)."]}